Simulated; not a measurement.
{"formula": "Mn3OF5", "space_group": "P-1", "property": "orbital make-up of the electronic states", "method": {"name": "r²SCAN+U (U = 1.7 eV on Mn), with Löwdin's projections of the states", "program": "our DFT code", "known_error": "In our tests on eleven compounds of Cr to Ni, VASP's U, which acts on other orbitals than our DFT code's, gave the d states 1 to 9 points more of the valence edge, in one made the lowest empty state another band's, and moved the d states' centre up by up to 0.4 eV and the anion's p down by up to 0.6 in the five where those were compared, while another choice of orbitals often changes a share by 10 to 60% of itself."}, "notes": ["Our DFT code projects the states on free atoms' orbitals, made orthogonal by Löwdin's method, and our own script averages over energy, so counts and shares are approximate.", "A shell's centre is the mean energy of the middle 80% of its filled states, over all its element's atoms, and its marks are the means around their 10% and 90% points. Its count includes its share of the bonds, so a formally empty shell has one too.", "What a shell has below the lowest energy that is counted, as in the 2s bands of N, O and F, is left out, so its count can be short.", "Energies are from the valence-band top, and states are counted down to −12 eV. A shell may have gaps between its marks, so its centre is a mean and needn't be a level. Weight in a distant band can pull a mark far out, and the centre too.", "The U lowers the filled states of the shell that it acts on and raises the empty ones, so these figures depend on its size.", "The shares of the highest filled and the lowest empty state are means over any states that are degenerate with them. Those within 0.3 eV can differ, since a flatter band nearby can outweigh that state.", "The rest of the states lies in shells that aren't named, such as most elements' outer s, or in no orbital, as between the atoms. Most metals' empty p shells aren't projected on, so their neighbours' counts and shares take in part of that weight.", "The remaining notes are on the crystal's structure and ground state.", "In our tests on five chlorides and bromides, the gap in r²SCAN with a U was up to 1.5 eV too narrow. We have tested no fluoride, whose gap may be several eV too narrow.", "r²SCAN+U can choose the wrong magnetic order, or give one to a crystal that really has none."], "caution": "The crystal's structure or ground state is in some doubt; see the notes after the results.", "values": {"filled_shells": {"Mn 3d": {"electrons_per_atom": 5.0, "centre_eV": -2.7, "lower_mark_eV": -5.9, "upper_mark_eV": -0.6}, "O 2p": {"electrons_per_atom": 5.1, "centre_eV": -2.88, "lower_mark_eV": -5.5, "upper_mark_eV": -0.7}, "F 2p": {"electrons_per_atom": 5.7, "centre_eV": -5.11, "lower_mark_eV": -6.5, "upper_mark_eV": -3.0}}, "shares_within_0.3_eV_of_the_valence_band_top_percent": {"Mn 3d": 54, "O 2p": 30, "F 2p": 13, "the rest": 4}, "shares_within_0.3_eV_of_the_conduction_band_bottom_percent": {"Mn 3d": 52, "O 2p": 32, "F 2p": 10, "the rest": 6}, "shares_of_the_highest_filled_state_percent": {"Mn 3d": 54, "O 2p": 29, "F 2p": 13, "the rest": 4}, "shares_of_the_lowest_empty_state_percent": {"Mn 3d": 52, "O 2p": 34, "F 2p": 8, "the rest": 6}, "other_spins_edge_below_the_valence_band_top_eV": 0.26, "other_spins_edge_above_the_conduction_band_bottom_eV": 2.44, "top_and_bottom_have_opposite_spins": false}, "structure": {"cell": {"a": 4.797, "b": 5.658, "c": 8.112, "alpha": 87.64, "beta": 89.32, "gamma": 86.64}, "sites": [["Mn", "1a", 0, 0, 0], ["Mn", "1e", 0.5, 0.5, 0], ["Mn", "2i", 0.0004, 0.3363, 0.6637], ["Mn", "2i", 0.4625, 0.8522, 0.6908], ["O", "2i", 0.2871, 0.781, 0.9196], ["F", "2i", 0.1775, 0.9768, 0.2306], ["F", "2i", 0.1898, 0.6418, 0.5697], ["F", "2i", 0.2144, 0.2786, 0.8941], ["F", "2i", 0.315, 0.4696, 0.221], ["F", "2i", 0.3199, 0.1494, 0.549]], "relaxed_in": "r²SCAN+U (U = 1.7 eV on Mn)", "starting_structure": "a calculated one from the Materials Project"}, "ground_state": {"method": "r²SCAN+U", "program": "our DFT code", "energy_above_hull_meV_per_atom": 42, "magnetic_order": "ferrimagnetic"}, "notes_on_the_results": {"notes": ["The remaining notes are on the crystal's structure and ground state.", "Another structure of this formula, one from the Materials Project in space group C2/m, lies 21 meV per atom below the crystal.", "The electrons with a U may settle in several states, and this is the lowest that a search found in this cell."]}, "run_times": {"this_property": ["Our DFT code, r²SCAN+U single point with density of states (18 atoms, 120 k-points, 840-point k-mesh for the density of states, spin-polarised): 3.9 min on 16 vCPUs (Intel Xeon)."]}}